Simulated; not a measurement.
{"formula": "Co4GaGe3", "space_group": "R3", "property": "surface energy and work function", "of": {"face": "(0 1 -1 2)", "terminations": ["Ge, with CoGe at 0.59 Å beneath it as cut", "Ga, with CoGe at 0.62 Å beneath it as cut"]}, "method": {"name": "r²SCAN on a slab", "program": "dft", "known_error": "In our r²SCAN tests on four faces of Fe and Ni, work functions were 0.25 to 1.0 eV too low, and Fe's mean surface energy matched measurement; other magnets' are untested."}, "notes": ["The slab was started in the crystal's magnetic order, and no other was tried at the face.", "The surface stress is rough: in our test on one face of a metal, it went from 0.8 to 1.9 N/m with the mesh and the thickness.", "The moments are sizes, for each element's outermost atoms, however deep those lie. Each is within a sphere whose radius is about 0.4 of its atom's shortest bond, so a change in that bond at the face changes the value by that alone.", "The cut breaks 23.4 Co–Ge (2.35 to 2.61 Å), 13.4 Co–Co (2.79 to 2.86 Å), 13.4 Ga–Ge (2.84 Å) and 10.0 Co–Ga (2.41 to 2.58 Å) bonds per nm², for the two new faces together.", "The slab's two sides differ, so its energy and stress are their means, and any pair of numbers is in the order of the terminations.", "The slab is bare and stoichiometric. A learned potential (PET-OMat) chose its cut and starting positions, from which r²SCAN relaxed it, with its middle held. A reconstruction may have been missed, and no other thickness was tried.", "The remaining notes are on the crystal's structure and ground state.", "r²SCAN puts the magnetic metals Cr, Fe and Co too low in energy beside many of their compounds, so one that has been made can seem unstable, most of all where that element is among its competing phases.", "r²SCAN can give a metal moments that are too large, or that the real one lacks, and can choose the wrong order."], "values": {"mean_surface_energy_J_per_m2": 1.41, "work_function_eV": [4.77, 4.82], "mean_tensile_surface_stress_averaged_over_directions_N_per_m": 3.6, "outer_atoms_move_out_from_slab_middle_A": [{"Ge": 0.08}, {"Ga": 0.07}], "moment_within_spheres_of_topmost_atoms_μB": [{"Co": 1.46}, {"Co": 1.24}], "their_moment_within_spheres_in_the_crystal_μB": [{"Co": 0.89}, {"Co": 0.89}]}, "structure": {"cell": {"a": 6.487, "c": 8.068}, "sites": [["Co", "3a", 0, 0, 0], ["Co", "9b", 0.0124, 0.2566, 0.4792], ["Ga", "3a", 0, 0, 0.7016], ["Ge", "9b", 0.1021, 0.713, 0.913]], "relaxed_in": "r²SCAN", "starting_structure": "a calculated one from the Materials Project", "slab": {"atoms": 32, "thickness_A": 13.1, "surface_cell": {"a": 4.61, "b": 6.49, "gamma": 90.0}}}, "ground_state": {"method": "r²SCAN", "program": "dft", "energy_above_hull_meV_per_atom": 39, "magnetic_order": "ferromagnetic"}, "run_times": {"this_property": ["The learned potential PET-OMat, first guess at the structure, which DFT may not use (8 atoms): 10 s on 4 vCPUs (Intel Xeon).", "The learned potential PET-OMat, screening and relaxations of candidate slabs, 3 runs (at most 96 atoms): from 60 s (1 face) to 4.7 min (13 faces) on 16 vCPUs (AMD EPYC), summing to 7.0 min.", "r²SCAN relaxation in a fixed cell, 4 runs (spin-polarised, cell with vacuum): from 2.6 min (32 atoms, 48 k-points, 6 steps) to 6.4 min (24 atoms, 64 k-points, 9 steps) on 16 vCPUs (AMD EPYC), summing to 16 min.", "r²SCAN single point, 7 runs (spin-polarised): from 2.1 min (8 atoms, 2,160 k-points) to 4.5 min (32 atoms, 108 k-points, cell with vacuum) on 16 vCPUs (AMD EPYC), summing to 22 min.", "Together these used 12 vCPU-hours.", "These runs were for 4 cuts of its faces together."]}}